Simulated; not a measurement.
{"formula": "CdCl2", "space_group": "R-3m", "property": "a structure, formation energy and energy above competing phases from up to four learned potentials", "method": {"name": "a look by learned potentials, starting from the crystal as relaxed in r²SCAN+rVV10", "program": "UPET 0.3.1; MACE 0.3.16; ASE 3.30", "run_in": "the learned potential PET-MAD", "as_run": ["Learned potentials relaxed the crystal again, with its symmetry kept, so the structure and all values here come from their relaxations and not from DFT's. They give no moments and no gap. This is PET-MAD's structure."], "in_general": "Up to four learned potentials, and not DFT, relax the crystal, its elements and its likeliest competing phases: PET-MAD 1.6 and PET-OMATPES, which learned r²SCAN, and PET-OMat and MACE-MPA-0, which learned PBE. The first that suits it gives the values. None has dispersion or tells magnetic orders apart. For nine in ten dense, nonmagnetic crystals, volume was within 1% of r²SCAN's, and energy above competing phases within 25 meV per atom. ASE relaxes each structure, and our own scripts compare their energies. A gas is taken as a solid, with a fixed correction to r²SCAN's gas in the potentials that learned that functional.", "caveats": ["This crystal's bonds form no network in three dimensions. If its parts are held together only weakly, the volume can be far off, since the energy then changes little with the gaps between them and no potential has dispersion."]}, "notes": ["potential | learned from | space group | volume (Å³ per atom) | formation energy (eV per atom) | height above the lowest mixture (meV per atom) | height above the formula's lowest other listed structure (meV per atom)", "This crystal's bonds form no network in three dimensions. If its parts are held together only weakly, the volume can be far off, since the energy then changes little with the gaps between them and no potential has dispersion.", "Fixed settings of the potentials' relaxations of a crystal and its competing phases, unless a run says otherwise: BFGS moves the atoms and the cell together, in steps of up to 0.15 Å, until the forces are under 0.003 eV/Å or ten energies in a row lie within 0.04 meV per atom. It stops after 300 steps, or fewer in a cell of over 20 atoms, and has then settled only if its energy moved by under 2 meV per atom in the last fifth of those steps."], "values": {"volume_in_a_learned_potential_at_its_own_relaxed_structure_in_Å³_per_atom": 25.84, "formation_energy_in_a_learned_potential_at_its_own_relaxed_structures_in_eV_per_atom": -1.378, "energy_above_competing_phases_in_a_learned_potential_at_its_own_relaxed_structures_in_meV_per_atom": -148}, "structure": {"cell": {"a": 3.833, "c": 17.451}, "sites": [["Cd", "3a", 0, 0, 0], ["Cl", "6c", 0, 0, 0.2511]], "relaxed_in": "r²SCAN+rVV10", "starting_structure": "a measured one from the Crystallography Open Database"}, "notes_on_the_results": {"notes": ["Learned potentials relaxed the crystal again, with its symmetry kept, so the structure and all values here come from their relaxations and not from DFT's. They give no moments and no gap. This is PET-MAD's structure.", "Relaxed CdCl₂: space group R-3m, 3 atoms in the primitive cell, 25.84 Å³ per atom, 3.93 g/cm³", "{\"group\": \"R-3m\", \"cell\": {\"a\": 3.851, \"c\": 18.105}, \"sites\": [[\"Cd\", \"3a\", 0, 0, 0], [\"Cl\", \"6c\", 0, 0, 0.2539]]}", "Neighbours: Cd has 6 Cl at 2.65 Å [CdCl₆ octahedron, angles 87 to 93°]. Cl has 3 Cd at 2.65 Å. The shortest Cd–Cd distance is 3.85 Å.", "The strongest bonds, judged by their lengths, form layers, and the shortest contact between those is Cl–Cl at 3.86 Å.", "PET-MAD | r²SCAN | R-3m | 25.84 | −1.378 | −148 | −2", "PET-OMATPES | r²SCAN | R-3m | 26.09 | −1.348 | −131 | 0", "MACE-MPA-0 | PBE | R-3m | 29.76 | −1.093 | −113 | −1", "Each potential's energies are on its own scale. It relaxed the elements too, and the listed phases that were likeliest to compete: 2 compounds of other formulas and 2 other structures of this formula. In PET-MAD the energy above these competing phases is −148 meV per atom, which is the height above the mixture. The crystal lies within 5 meV per atom of the lowest other listed structure in that potential, which counts as a tie.", "PET-OMat gave no structure, since the crystal's parts lie further apart than it can feel. Given the above, the following numbers count as no result, and can be far off. PET-OMat, which ended with a gap too wide for it to feel across, gave a volume of 29.31 Å³ per atom, a formation energy of −1.088 eV per atom, a height of −117 meV per atom above the lowest mixture and a height of 0 meV per atom above the formula's lowest other listed structure.", "In each potential, the lowest mixture is 91% Cd₁₃Cl₂₈ (structure by analogy, space group P3m1) and 9% CdCl (structure by analogy, space group I4/mmm), by atoms. In each potential, the formula's lowest other listed structure is CdCl₂ (space group R-3m).", "Relaxing the crystal took 13 steps in PET-MAD, 6 steps in PET-OMATPES (from PET-MAD's result) and 15 steps in MACE-MPA-0."]}, "run_times": {"this_calculation": ["The learned potentials MACE-MPA-0, PET-MAD, PET-OMat and PET-OMATPES, relaxation in each, 9 runs: from 20 s (2 atoms) to 91 s (41 atoms) on 4 vCPUs, summing to 4.8 min."]}}